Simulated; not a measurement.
{"formula": "Ba3Cr2O6", "space_group": "R-3c", "property": "magnetic ground state among collinear orders", "method": {"name": "r²SCAN+U (U = 1 eV on Cr)", "program": "dft", "known_error": "On oxides and halides with a U in our tests, it told rightly whether a magnet has a net moment or is an antiferromagnet in 158 of 184, missed measured ordered moments by 0.3 μB on average, and gave an order to 10 of 11 that really have none. Its competing phases and elements may have used any of our builds. Put on one zero, their energies agreed within 0.13 meV per atom in nine of ten, but about one magnetic run in fifty ended in another state."}, "notes": ["The moments are spins alone, and a site's is that within a sphere whose radius is about 0.4 of its atom's shortest bond.", "A label such as Cr1 counts that element's sites, in the structure's order.", "In our tests on oxides, the gap in r²SCAN with a U missed measured ones by 0.5 eV on average, and was about as often too wide as too narrow."], "caution": "Some of these results are doubtful; see the notes after them.", "structure": {"cell": {"a": 10.179, "c": 10.856}, "sites": [["Ba", "18e", 0.3667, 0, 0.25], ["Cr", "6a", 0, 0, 0.25], ["Cr", "6b", 0, 0, 0], ["O", "36f", 0.0297, 0.1625, 0.3798]], "relaxed_in": "r²SCAN+U (U = 1 eV on Cr)", "starting_structure": "a guess, made by putting other elements into another crystal's structure, and relaxing or resizing it with learned potentials"}, "values": {"magnetic_order": "ferrimagnetic", "kind_of_order_is_decided_in_this_method": true, "net_moment_μB_per_formula_unit": 0.0, "site_moments_μB": {"Cr1": 2.45, "Cr2": -2.39}, "list_of_orders": [{"order": "spins opposed in all of the Cr1–Cr2 pairs at 2.74 Å, 1/3 at 5.93 Å and 2/3 of the Cr1–Cr1 pairs at 6.14 Å", "energy_meV_per_magnetic_atom": -50}, {"order": "the ground state's order (spins opposed in all of the Cr1–Cr2 pairs at 2.74 Å, all at 5.93 Å and none of the Cr1–Cr1 pairs at 6.14 Å)", "energy_meV_per_magnetic_atom": -49}, {"order": "spins opposed in half of the Cr1–Cr2 pairs at 2.74 Å, half at 5.93 Å and 1/3 of the Cr1–Cr1 pairs at 6.14 Å", "energy_meV_per_magnetic_atom": -26}, {"order": "parallel spins", "energy_meV_per_magnetic_atom": 0}]}, "ground_state": {"method": "r²SCAN+U", "program": "dft", "energy_above_hull_meV_per_atom": 0}, "notes_on_the_results": {"notes": ["By their coarse meshes of k-points, the list's energies can be several meV off.", "Spins are opposed in all of the Cr1–Cr2 pairs at 2.71 Å.", "No state is clearly lower than this one, of those found from ten collinear starts. The list's distances and energies, per Cr, are from rougher runs with fewer k-points, on the structure relaxed from parallel spins. With the two compared states relaxed and with the full k-points, this state lies 55 meV per Cr below parallel spins. The list leaves out further states, from −26 up."]}}